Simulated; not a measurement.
{"formula": "KAuPuS3", "space_group": "Cmcm", "property": "electric field gradients and quadrupole couplings", "method": {"name": "r²SCAN+rVV10", "program": "dft", "known_error": "These runs use the DFT code's usual PAW data, as the ground state did."}, "notes": ["The gradients are for atoms at rest. Vzz is the tensor's principal value of largest size. A coupling is the size of eQVzz/h, for the isotope's tabulated quadrupole moment Q (Stone, IAEA, INDC(NDS)-0833, 2021). A site's number counts its element's sites in the structure's order.", "Spin–orbit coupling is left out, which can move the gradients at and beside Au and Pu. In our tests it moved some heavy elements' by next to nothing, and Bi's in Bi₂Se₃ by over half.", "The gradients are those of the magnetic state, whose order, uneven filling of the orbitals or slight distortion can give a site a gradient or an asymmetry that the structure's symmetry forbids. Where it makes a site's atoms differ, the largest is given. An NQR line leaves out the hyperfine field of that order, which would split it.", "The remaining notes are on the crystal's structure and ground state.", "A partly filled 5f shell has several states in r²SCAN, and a calculation can end in one that is up to 0.1 eV per atom above the lowest, with another gap and another ranking of the magnetic orders.", "r²SCAN puts the filled 5f levels of plutonium too high and the empty ones too low, so the real gap may be much wider than r²SCAN's.", "r²SCAN+rVV10 can choose the wrong magnetic order, or give one to a crystal that really has none."], "caution": "Some of these results are doubtful; see the notes after them.", "structure": {"cell": {"a": 4.083, "b": 13.878, "c": 10.33}, "sites": [["K", "4c", 0, 0.2654, 0.25], ["Au", "4c", 0, 0.5686, 0.25], ["Pu", "4a", 0, 0, 0], ["S", "4c", 0, 0.9418, 0.25], ["S", "8f", 0, 0.3725, 0.5347]], "relaxed_in": "r²SCAN+rVV10", "starting_structure": "a calculated one from the Alexandria database"}, "values": {"sites": {"K": {"Vzz_1e21_V_per_m2": -0.83, "asymmetry": 0.38, "isotope": "39K", "quadrupole_coupling_size_MHz": 1.22, "highest_NQR_line_MHz": 0.623}, "Au": {"Vzz_1e21_V_per_m2": -25.9, "asymmetry": 0.31, "Vzz_axis": "along c", "isotope": "197Au", "quadrupole_coupling_size_MHz": 342, "highest_NQR_line_MHz": 174}, "Pu": {"Vzz_1e21_V_per_m2": null}, "S1": {"Vzz_1e21_V_per_m2": -4.95, "asymmetry": 0.93, "isotope": "33S", "quadrupole_coupling_size_MHz": 8.31, "highest_NQR_line_MHz": 4.71}, "S2": {"Vzz_1e21_V_per_m2": 8.37, "asymmetry": 0.03, "isotope": "33S", "quadrupole_coupling_size_MHz": 14.0, "highest_NQR_line_MHz": 7.02}}}, "ground_state": {"method": "r²SCAN+rVV10", "program": "dft", "energy_above_hull_meV_per_atom": 5, "magnetic_order": "antiferromagnetic", "kind_of_order_is_decided_in_this_method": false}, "notes_on_the_results": {"notes": ["In 10²¹ V/m², Vzz comes out as +26.8 (asymmetry 0.75) at Pu. That isn't given as a value, since the f shell may be partly filled, and this calculation can't be relied on for which of its orbitals are filled.", "By Löwdin's projections in the DFT code, Au's d orbitals hold 9.63 electrons, and dxy + dx²−y² − (dxz + dyz)/2 − dz² is +0.15, with z along the axis of Vzz. These counts move charge from anions to cations, so they compare only between sites with like neighbours, and to about 0.03 electron. A positive imbalance makes Vzz more positive, but uneven p orbitals, which aren't counted, often outweigh it.", "The gradient at Au is less sure than the known error says. Those of linear gold(I) were 11 to 38% too small, and those of square-planar gold(III) up to 1.9 mm/s off, most of all where the measured one is near zero.", "Where the asymmetry is near 1, Vzz's sign and axis say little.", "The remaining notes are on the crystal's structure and ground state.", "The ground state's moments on plutonium are the spins alone, without the orbital moments that spin–orbit coupling brings. The real moments on plutonium, and their order, may be quite different, or they may vanish.", "The magnetic order is undecided, since the lowest states are too close to rank with confidence."]}, "run_times": {"this_property": ["r²SCAN+rVV10 single point with electric field gradients (24 atoms, 72 k-points, spin-polarised): 5.0 min on 4 vCPUs (Intel Xeon).", "r²SCAN+rVV10 single point (24 atoms, 72 k-points, spin-polarised): 77 s on 16 vCPUs (Intel Xeon).", "Together these used 41 vCPU-minutes."]}}